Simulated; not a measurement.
{"title": "GaF₃ leaving (*F)₂GaF₂, on bare GaSb(110) (after 3 F₂)", "sort": "desorption of a product", "process": "chemical etching, by neutral molecules or atoms in a vacuum, with no ions, light or solvent", "equation": "(*F)₂GaF₂ → the surface without it + GaF₃(g)", "notation": "A star marks an atom that is bound to the rest of the solid, a dot a dangling bond, and (g) one molecule or atom in the gas.", "surface": "bare GaSb(110). The surface had already been through *Ga + *Sb + F₂(g) → *Ga–F + *Sb–F. Then came *GaF + *Sb + F₂(g) → *GaF–F + *Sb–F. Then came *GaF₃ + *Sb + F₂(g) → *GaF₃–F + *Sb–F. Each earlier step gave the lowest such product that a search found, whatever its barrier. A freer search of one of those steps ended with another bond broken, and the search for this step didn't start from that form, whatever its energy.", "series": [{"series": "A surface atom desorbs with its end groups (the earlier steps: 3 × F₂ on one cation; what leaves with it: F₃)", "what_changes": "the surface and its site", "here": "bare GaSb(110); Ga"}, {"series": "A surface atom desorbs with its end groups (the surface: bare GaSb(110); the earlier steps: 3 × X₂ on one Ga; what leaves with it: X₃; the atom: Ga)", "what_changes": "the halogen X", "here": "F"}], "method": {"slab": "The slab was cut from the bulk crystal, with 5 atomic layers and a bare, relaxed back. The lowest 2 are held. For this record DFT relaxed all but the 24 held atoms of the slab's 66 (Ga₃₀Sb₃₀F₆), in a periodic cell of 12.95 by 12.21 Å at 90° (1.58 nm²) that is 25 Å high.", "dft": "Plane-wave PAW DFT, with a cutoff of 570 eV (around which the plane waves fade out), a 2×2 mesh of k-points shifted from Γ by 0.5 and 0.5 of a step, Gaussian smearing of 0.01 eV and a dipole correction. Each gas is one molecule in a box, at the same cutoff. Structures were converged on r²SCAN+rVV10's own forces, to 0.03 eV/Å unless a doubt says otherwise, by our optimiser, in which a learned potential only chooses the next point. Each energy is then a single point with a search for lower electronic states, magnetic ones included. The values in HSE06-D3(BJ), rev-vdW-DF2 and RPBE are such single points on r²SCAN+rVV10's structures, and not those methods' own minima or saddles. RPBE has no dispersion term, so can put a state that dispersion binds, as it does a large adsorbed molecule, far too high.", "search": "Paths were searched with the potential PET-MAD (PET-MAD-S 1.6, learned from r²SCAN without spin), with D3(BJ) added. From 1 choice of reacting atoms it relaxed 98 poses with the bonds half made, tried to climb from 6 of them to saddles, and drove the bonds from 10 other starts, and found 11 paths, repeats included. 2 of the lowest paths were then tried in DFT. The record gives the lowest, preferring those without side reactions. Each saddle has a negative curvature in DFT, and was followed down on both sides. A lower path, or another reaction altogether, may exist. Beside those counts, a second search from 21 new starts, with another learned potential, offered DFT one further path. The lowest product was also sought by a second search, from new starts. DFT also relaxed another form of the surface before the step, which was built with the same rearrangement as in one of the step's products.", "zero_point_terms": "They are harmonic, from the vibrations of 12 atoms at and around the reacting bonds, with all the others held.", "warnings": "The optimiser's points go through the program's interface for dynamics, which can warn of a trajectory's energy whenever the search jumps to an unrelated structure. A real change of electronic state at a given structure shows against its single point, and is then listed as a doubt."}, "known_errors": ["This sort of step hasn't been checked against measurements. Where 17 saddles from the same search were set against experiments, mostly for small molecules on silicon and metals, r²SCAN+rVV10's energy from the gas was off by 0.38 eV on average (70% of their mean size), and too low in 16.", "In a random 44 steps with a whole barrier, a harder search from another seed moved that by a mean 0.04 eV (3%), and lowered no highest saddle by over 0.05 eV, but in two it found only a barrier 0.3 or 0.5 eV (5 or 48%) higher. Of eight with a partial or stray path, it lowered one by 1.05 eV (75% of those barriers' mean). Of 11 with no barrier, it gave a saddle in one. ", "Energies are electronic ones, extrapolated to no smearing, with no zero-point, thermal or entropy terms and no spin–orbit coupling. They hold for this slab and coverage, and the slab's size wasn't varied for this case.", "A surface that earlier steps prepared may not be in its lowest form. "], "doubts": ["Some of these results are doubtful; see the notes after them."], "reacting_bonds": {"mechanism_searched": "The reacting Ga atom and its F₃ are drawn away from every atom that holds them. They may rest on others before they desorb.", "site_and_mechanism": "directly", "bonds_to_break": ["Ga49–F65", "F63–Ga53"]}, "outcome": "One saddle was found on the path. After that the atoms had to be dragged into the product's bonding, and fell out of it when they were let go, so the path's end is no minimum. The path's end lies 0.99 eV above the saddle, so the whole step needs more than its barrier. The step's largest rise is from intermediate 1 to the products apart.", "values": [{"quantity": "barrier, for a part of the step", "definition": "The energy of the saddle less that of the surface before the step.", "eV": {"r²SCAN+rVV10": 0.49, "HSE06-D3(BJ)": 0.51, "rev-vdW-DF2": 0.41, "RPBE": 0.54}, "agreement": "The slab's 3 methods with dispersion span 0.10 eV, or 20% of r²SCAN+rVV10's value.", "zero_point_term_to_add_eV": {"r²SCAN+rVV10": -0.01}}, {"quantity": "largest rise", "definition": "Each method's own largest rise from one state to a later one, between the reactants and the products, among the states that it calculated. In r²SCAN+rVV10 it's from intermediate 1 to the products apart.", "eV": {"r²SCAN+rVV10": 1.96, "HSE06-D3(BJ)": 1.78, "rev-vdW-DF2": 1.62, "RPBE": 0.92}, "agreement": "The slab's 3 methods with dispersion span 0.34 eV, or 17% of r²SCAN+rVV10's value.", "zero_point_term_to_add_eV": {"r²SCAN+rVV10": -0.02}}, {"quantity": "reaction energy"}, {"quantity": "reaction energy, from a lower form of the surface"}], "notes": ["Where two minima follow each other on the path, the saddle between them wasn't located. They can differ in conformation or in bonding.", "A separate search over sites and conformers found no product of this equation alone that lies more than 0.05 eV below this path's.", "No rate is given, since the barrier or the vibrations that were calculated don't support one.", "HSE06-D3(BJ)'s values are less sure, since the program warned of the surface before the step and the saddle (gap may close)."], "states": {"about": "All of these are r²SCAN+rVV10's, unless a key names another method. An atom's number is its place in the cell, and a bonded neighbour is any atom within about 1.3 times the sum of the covalent radii, which at a saddle can be a mere contact. Energies count from the surface before the step, with any arriving gas far away. An imaginary wavenumber is from DFT's curvature along a direction that the optimiser's model gave, so its size is a lower limit. A slab's gap and edges are those of the whole thin slab at its k-points, surface states and underside included, so they aren't the material's own. Those points omit Γ, so they can overstate even the slab's gap, and serve only to compare states. Where a molecule has no bound empty level, its LUMO is a state of its box. The dipole is the whole cell's, and is positive where its positive end is on top.", "in_order": [{"state": "the surface before the step", "is": "a minimum", "energy_eV": 0.0, "lengths_Å": {"Ga49–F65": 1.85, "F63–Ga53": 2.03}, "bonded_neighbours_Å": {"Ga49": "F61 1.73, F64 1.74, F65 1.85, F63 1.85", "Ga53": "F63 2.03, Sb47 2.64, Sb57 2.64, Sb59 2.75", "F63": "Ga49 1.85, Ga53 2.03", "F65": "Ga49 1.85, Ga51 2.03"}, "bader_charges_e": {"Ga49": 2.12, "Ga53": 0.57, "F63": -0.78, "F65": -0.78}, "gap_eV": {"r²SCAN+rVV10": 0.23, "HSE06-D3(BJ)": 0.29}, "band_edges_from_the_vacuum_eV": {"r²SCAN+rVV10": {"highest_filled": -6.12, "lowest_empty": -5.89}, "HSE06-D3(BJ)": {"highest_filled": -6.26, "lowest_empty": -5.97}}, "dipole_e_Å": -0.82}, {"state": "the path's start", "is": "a minimum", "energy_eV": 0.0, "lengths_Å": {"Ga49–F65": 1.85, "F63–Ga53": 2.03}}, {"state": "the saddle", "is": "a saddle", "energy_eV": 0.49, "lengths_Å": {"Ga49–F65": 1.87, "F63–Ga53": 2.79}, "imaginary_wavenumber_per_cm": 85, "bonded_neighbours_Å": {"Ga49": "F61 1.73, F64 1.79, F63 1.79, F65 1.87", "Ga53": "Sb57 2.65, Sb47 2.67, Sb59 2.70", "F63": "Ga49 1.79", "F65": "Ga49 1.87, Ga51 2.04"}, "bader_charges_e": {"Ga49": 2.1, "Ga53": 0.47, "F63": -0.79, "F65": -0.78}, "gap_eV": {"r²SCAN+rVV10": 0.21, "HSE06-D3(BJ)": 0.2}, "dipole_e_Å": -0.78}, {"state": "intermediate 1", "is": "a minimum", "energy_eV": -0.23, "lengths_Å": {"Ga49–F65": 2.01, "F63–Ga53": 3.43}, "bonded_neighbours_Å": {"Ga49": "F61 1.74, F63 1.83, F64 1.92, F65 2.01, Sb58 2.73", "Ga53": "F64 1.95, Sb57 2.65, Sb59 2.67, Sb47 2.72", "F63": "Ga49 1.83", "F65": "Ga51 1.92, Ga49 2.01"}, "bader_charges_e": {"Ga49": 1.87, "Ga53": 0.63, "F63": -0.79, "F65": -0.78}, "gap_eV": {"r²SCAN+rVV10": 0.88, "HSE06-D3(BJ)": 1.19}, "dipole_e_Å": -0.75, "other_bonds_since_the_reactants": "Sb43–Sb55, Ga49–Sb58 and Ga53–F64 formed"}, {"state": "the path's end", "is": "no minimum, but the point to which the atoms were dragged", "energy_eV": 1.47, "lengths_Å": {"Ga49–F65": 4.25, "F63–Ga53": 6.4}, "other_bonds_since_the_reactants": "Sb43–Sb55 formed"}, {"state": "the surface after the step", "is": "a minimum", "bonded_neighbours_Å": {"Ga53": "Sb57 2.60, Sb59 2.62, Sb47 2.64", "F65": "Ga51 1.78"}, "bader_charges_e": {"Ga53": 0.28, "F65": -0.75}, "gap_eV": {"r²SCAN+rVV10": 0.88, "HSE06-D3(BJ)": 1.18}, "band_edges_from_the_vacuum_eV": {"r²SCAN+rVV10": {"highest_filled": -5.59, "lowest_empty": -4.72}, "HSE06-D3(BJ)": {"highest_filled": -5.75, "lowest_empty": -4.57}}, "dipole_e_Å": -0.4, "other_bonds_since_the_reactants": "Sb43–Sb55 formed"}, {"state": "the leaving gas", "is": "a molecule of GaF₃", "bonded_neighbours_Å": {"Ga49": "F64 1.72, F63 1.72, F61 1.72", "F63": "Ga49 1.72"}, "bader_charges_e": {"Ga49": 2.07, "F63": -0.69}, "homo_lumo_gap_eV": {"r²SCAN+rVV10": 7.08, "HSE06-D3(BJ)": 8.57}}]}, "structures": {"about": "Positions in Å of the reacting groups and the atoms that hold them, with the vacuum along +z. The minima and saddles are r²SCAN+rVV10's. The slab is periodic in its plane, so two bonded atoms may be printed a cell apart.", "the path's start": "Sb47 0.00 1.52 12.74; Ga49 -2.16 1.90 17.27; Ga51 -4.05 3.30 14.66; Ga53 -0.25 3.30 14.66; Sb57 -2.16 5.06 15.21; Sb59 2.20 4.50 14.99; F61 -2.16 0.40 18.13; F63 -0.70 1.96 16.13; F64 -2.16 3.43 18.09; F65 -3.61 1.97 16.12", "the saddle": "Sb47 -0.01 1.57 12.80; Ga49 -1.65 1.52 16.91; Ga51 -3.92 3.25 14.66; Ga53 -0.12 3.48 14.66; Sb57 -2.14 5.11 15.17; Sb59 2.33 4.56 15.03; F61 -2.03 0.62 18.34; F63 -0.45 0.93 15.73; F64 -0.86 3.11 17.06; F65 -3.27 1.94 16.07", "the surface after the step": "Sb47 12.92 1.54 12.80; Ga51 8.77 2.86 14.81; Ga53 12.65 3.56 14.46; Sb57 10.50 4.80 15.25; Sb59 14.84 4.81 15.17; F65 8.64 1.73 16.18"}, "notes_on_the_results": {"doubts": ["By intermediate 1, Sb43–Sb55 formed too. The equation doesn't show that, and the energies include it."]}, "run_times": ["search for the lowest product with the learned potential PET-MAD and D3(BJ), 5 runs (62 to 66 atoms): 71 to 217 s each on 16 vCPUs (AMD EPYC, Intel Xeon).", "r²SCAN+rVV10 relaxation, with the learned potential PET-MAD choosing the steps, 15 runs (60 to 66 atoms): 67 to 323 s each on 16 vCPUs (AMD EPYC, AMD EPYC 9755, Intel Xeon).", "r²SCAN+rVV10 single point, with a search for lower electronic states, 20 runs (60 to 66 atoms): 153 to 806 s each on 16 vCPUs (AMD EPYC, AMD EPYC 9755, Intel Xeon, Intel Xeon 6975P-C).", "r²SCAN+rVV10 relaxation of a molecule in the DFT code, with the learned potential PET-MAD choosing the steps, 3 runs (2 to 4 atoms): 14 to 22 s each on 8 vCPUs (AMD EPYC).", "r²SCAN+rVV10 single point of a molecule in the DFT code, with a search for lower electronic states, 3 runs (2 to 4 atoms): 15 to 24 s each on 8 vCPUs (AMD EPYC).", "relaxations with the learned potential PET-MAD and D3(BJ) (66 atoms): 65 s on 8 vCPUs (Intel Xeon).", "search for the step's paths with the learned potential PET-MAD and D3(BJ) (66 atoms): 1,553 s on 16 vCPUs (AMD EPYC).", "starts for a second search with the learned potential PET-MAD and D3(BJ) (66 atoms): 104 s on 8 vCPUs (Intel Xeon).", "searches for saddles and their ends with a learned potential, and not DFT (66 atoms): 26 s on one shared H100.", "single points on a second search's paths with the learned potential PET-MAD and D3(BJ) (66 atoms): 50 s on 4 vCPUs (Intel Xeon).", "r²SCAN+rVV10 search for saddles and their ends in the DFT code, with the learned potential PET-MAD choosing the steps (66 atoms): 2,220 s on 16 vCPUs (AMD EPYC).", "first guesses at the step's saddles with the learned potential PET-MAD and D3(BJ) (66 atoms): 85 s on 16 vCPUs (AMD EPYC).", "relaxations with a learned potential, and not DFT (62 atoms): 14 s on one shared H100.", "checks of the proposed structures with the learned potential PET-MAD and D3(BJ) (66 atoms): 29 s on 8 vCPUs (Intel Xeon).", "rev-vdW-DF2 single point of a molecule in the DFT code, with a search for lower electronic states (4 atoms): 12 s on 8 vCPUs (AMD EPYC).", "RPBE single point of a molecule in the DFT code, with a search for lower electronic states (4 atoms): 8 s on 8 vCPUs (AMD EPYC).", "HSE06-D3(BJ) single point of a molecule in the DFT code, with a search for lower electronic states (4 atoms): 24 s on 8 vCPUs (AMD EPYC).", "rev-vdW-DF2 single point, with a search for lower electronic states, 2 runs (66 atoms): 241 to 264 s each on 16 vCPUs (AMD EPYC, Intel Xeon 6975P-C).", "RPBE single point, with a search for lower electronic states, 2 runs (66 atoms): 261 to 998 s each on 16 vCPUs (AMD EPYC 9755, Intel Xeon).", "HSE06-D3(BJ) single point, with a search for lower electronic states, 2 runs (66 atoms): 30 to 32 s each on one H100.", "rev-vdW-DF2 single points on 3 structures in the DFT code, with a search for lower electronic states (66 atoms): 733 s on 16 vCPUs (Intel Xeon).", "RPBE single points on 3 structures in the DFT code, with a search for lower electronic states (66 atoms): 1,052 s on 16 vCPUs (Intel Xeon).", "HSE06-D3(BJ) single points on 3 structures in the DFT code, with a search for lower electronic states (66 atoms): 243 s on one H100.", "r²SCAN+rVV10 force constants by finite differences in the DFT code, 4 runs (62 to 66 atoms): 1,651 to 2,962 s each on 16 vCPUs (AMD EPYC 9755, Intel Xeon 6975P-C).", "r²SCAN+rVV10 force constants by finite differences in the DFT code (4 atoms): 92 s on 8 vCPUs (AMD EPYC)."]}